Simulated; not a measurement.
{"formula": "Zr2FeZn", "space_group": "P4/mmm", "property": "relaxed structure and formation energy", "method": {"name": "r²SCAN", "program": "dft", "known_error": "On magnetic metals in our tests, it missed measured formation enthalpies by 0.08 eV per atom and volumes by 2% on average. Its competing phases and elements may have used any of our builds. Put on one zero, their energies agreed within 0.13 meV per atom in nine of ten, but about one magnetic run in fifty ended in another state."}, "notes": ["A learned potential took the relaxation's first steps, and DFT finished it. No distortion of lower symmetry was looked for, except any that an order of spins or orbitals brings, so the crystal may be unstable against one.", "The hull is built from a list of measured and predicted phases of these elements, in the same method. Most of those were relaxed by a learned potential and then loosely by DFT, which in a few left the potential's cell as it was.", "In our tests the cohesive energies of 22 transition metals missed by 0.4 eV per atom on average, and a compound carries its elements' errors in proportion.", "The states at the Fermi level are averaged over about 0.1 eV.", "The formation energy is relative to ω-Zr (lower in r²SCAN than its usual form), ferromagnetic bcc Fe and hcp Zn.", "Our list of phases has no other structure of this formula, so none was compared.", "r²SCAN puts the magnetic metals Cr, Fe and Co too low in energy beside many of their compounds, so one that has been made can seem unstable, most of all where that element is among its competing phases. In our tests, the formation energies of CoSb, Co₂P, Zr₂Co, HfCo₂, FeGe, FeSi and Cr₃Si lay about 0.1 to 0.2 eV per atom above measured ones, but those of Pt's alloys with Cr or Fe (CrPt₃, FePt, FePt₃ and Fe₃Pt) lay about as far below.", "r²SCAN can give a metal moments that are too large, or that the real one lacks, and can choose the wrong order."], "structure": {"cell": {"a": 3.285, "c": 6.523}, "sites": [["Zr", "2g", 0, 0, 0.2359], ["Fe", "1c", 0.5, 0.5, 0], ["Zn", "1d", 0.5, 0.5, 0.5]], "relaxed_in": "r²SCAN", "before_relaxation": {"source": "a calculated one from the Alexandria database", "space_group": "P4/mmm", "cell": {"a": 3.26, "c": 6.581}, "sites": [["Zr", "2g", 0, 0, 0.235], ["Fe", "1c", 0.5, 0.5, 0], ["Zn", "1d", 0.5, 0.5, 0.5]]}}, "values": {"formation_energy_eV_per_atom": -0.184, "energy_above_hull_meV_per_atom": 52, "cohesive_energy_eV_per_atom": 4.56, "band_gap_eV": 0.0, "states_at_fermi_level_per_eV_per_atom": 0.72, "unenhanced_sommerfeld_coefficient_mJ_per_K2_per_mol_of_atoms": 1.69, "density_g_per_cm3": 7.16, "volume_Å3_per_atom": 17.6, "magnetic_order": "ferrimagnetic", "kind_of_order_is_decided_in_this_method": true, "net_moment_μB_per_formula_unit": 0.44, "dimensions_of_bonding": 3, "is_polar": false, "nearest_neighbours_Å": {"Zr–Fe": 2.79, "Zr–Zn": 2.89}, "neighbours": {"Zr": "4 Fe at 2.79 Å, 4 Zn at 2.89 Å and 6 Zr (1 at 3.08, 4 at 3.29 and 1 at 3.45 Å)", "Fe": "8 Zr at 2.79 Å and 2 Zn at 3.26 Å", "Zn": "8 Zr at 2.89 Å, 2 Fe at 3.26 Å and 4 Zn at 3.29 Å"}, "shortest_distances_of_other_pairs_Å": {"Fe–Fe": 3.29}, "lowest_mixture_of_other_formulas": [{"formula": "ZrZn", "space_group": "Pm-3m", "share_of_atoms": 0.5, "formation_energy_eV_per_atom": -0.322, "structure_is_from": "the Materials Project"}, {"formula": "ZrFe2", "space_group": "Fd-3m", "share_of_atoms": 0.375, "formation_energy_eV_per_atom": -0.199, "structure_is_from": "the Materials Project"}, {"formula": "Zr", "share_of_atoms": 0.125}], "energy_above_that_mixture_meV_per_atom": 52}, "run_times": {"relaxation_and_ground_state": ["The learned potential PET-OMat, first guess at the structure, which DFT may not use (4 atoms): 11 s on 4 vCPUs (AMD EPYC).", "r²SCAN single point, 3 runs (4 atoms, spin-polarised): from 9 s (128 k-points) to 21 s (576 k-points, light settings) on 4 vCPUs (AMD EPYC), summing to 45 s.", "r²SCAN relaxation (4 atoms, 512 k-points, spin-polarised, 6 steps): 20 s on 4 vCPUs (AMD EPYC).", "r²SCAN relaxation, 4 runs (spin-polarised): from 9 s (8 atoms, 256 k-points, 5 steps) to 24 s (4 atoms, 2,744 k-points, 5 steps) on 16 vCPUs, summing to 68 s.", "r²SCAN single point, 11 runs (light settings): from 7 s (4 atoms, 576 k-points) to 26 s (8 atoms, 288 k-points, spin-polarised) on 4 vCPUs (AMD EPYC), summing to 2.9 min.", "r²SCAN single point, 2 runs (spin-polarised): 18 s (8 atoms, 1,536 k-points) and 20 s (16 atoms, 192 k-points, light settings) on 16 vCPUs (AMD EPYC).", "r²SCAN single point with band energies (4 atoms, 3,072 k-points, bands at 269 k-points, spin-polarised): 13 s on 16 vCPUs (AMD EPYC).", "Together these used 48 vCPU-minutes."]}}